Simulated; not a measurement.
{"formula": "Au8Sn2Bi", "space_group": "C2/m", "property": "Mössbauer parameters", "of": {"nucleus": "197Au"}, "method": {"name": "r²SCAN", "program": "dft", "known_error": "Those of linear gold(I) were 11 to 38% too small, and those of square-planar gold(III) up to 1.9 mm/s off, most of all where the measured one is near zero."}, "notes": ["Spin–orbit coupling is left out, which can move the gradients at and beside Au, Sn and Bi. In our tests it moved some heavy elements' by next to nothing, and Bi's in Bi₂Se₃ by over half.", "Where the asymmetry is near 1, the signs and Vzz's axis say little."], "caution": "The crystal's structure or ground state is in some doubt; see the notes after the results.", "values": {"sites": {"Au1": {"isomer_shift_mm_per_s": null, "quadrupole_splitting_mm_per_s": 0.98, "Vzz_1e21_V_per_m2": 8.3, "asymmetry": 0.84, "Vzz_axis": "at 88° to its shortest bond (to Au)"}, "Au2": {"isomer_shift_mm_per_s": null, "quadrupole_splitting_mm_per_s": -0.74, "Vzz_1e21_V_per_m2": -6.97, "asymmetry": 0.19, "Vzz_axis": "towards a neighbouring Au"}, "Au3": {"isomer_shift_mm_per_s": null, "quadrupole_splitting_mm_per_s": -1.73, "Vzz_1e21_V_per_m2": -16.3, "asymmetry": 0.05, "Vzz_axis": "at 14° to its shortest bond (to Au)"}, "Au4": {"isomer_shift_mm_per_s": null, "quadrupole_splitting_mm_per_s": -1.56, "Vzz_1e21_V_per_m2": -14.3, "asymmetry": 0.44, "Vzz_axis": "at 30° to its shortest bond (to Au)"}}}, "structure": {"cell": {"a": 14.608, "b": 3.793, "c": 9.332, "beta": 117.42}, "sites": [["Au", "4i", 0.0508, 0, 0.4097], ["Au", "4i", 0.2389, 0, 0.8808], ["Au", "4i", 0.3576, 0, 0.7159], ["Au", "4i", 0.4218, 0, 0.1784], ["Sn", "4i", 0.3093, 0, 0.3711], ["Bi", "2a", 0, 0, 0]], "relaxed_in": "r²SCAN", "starting_structure": "a calculated one from the Alexandria database"}, "ground_state": {"method": "r²SCAN", "program": "dft", "energy_above_hull_meV_per_atom": 69, "magnetic_order": "none"}, "notes_on_the_results": {"notes": ["The parameters are for atoms at rest. Velocities are for the γ ray of 77.3 keV. The splitting has the sign of eQVzz, for the ground level's tabulated quadrupole moment Q of +547 mb (Stone, IAEA, INDC(NDS)-0833, 2021). A site's number counts its element's sites in the structure's order.", "At Au1 the isomer shift comes out as +2.01 mm/s.", "At Au2 the isomer shift comes out as +0.88 mm/s.", "At Au3 the isomer shift comes out as +1.82 mm/s.", "At Au4 the isomer shift comes out as +1.36 mm/s.", "By Löwdin's projections in the DFT code, Au1's d orbitals hold 9.72 electrons, and dxy + dx²−y² − (dxz + dyz)/2 − dz² is +0.02, with z along the axis of Vzz; Au3's d orbitals hold 9.69 electrons, and dxy + dx²−y² − (dxz + dyz)/2 − dz² is +0.01, with z along the axis of Vzz; Au4's d orbitals hold 9.73 electrons, and dxy + dx²−y² − (dxz + dyz)/2 − dz² is 0.00, with z along the axis of Vzz. These counts move charge from anions to cations, so they compare only between sites with like neighbours, and to about 0.03 electron. A positive imbalance makes Vzz more positive, but uneven p orbitals, which aren't counted, often outweigh it.", "The isomer shift is against a source in Pt, from the density at the nucleus by a straight line that is fitted to the measured shifts of 12 sites. It misses those by nearly a fifth of their range, so the shift isn't given as a value.", "The remaining notes are on the crystal's structure and ground state.", "Started from a learned potential's guess instead, DFT relaxes the crystal into another form, with space group C2/m and 21.07 Å³ per atom, which is 6 meV per atom lower, and which the energy above the hull doesn't count."]}, "run_times": {"this_property": ["r²SCAN single point with electric field gradients (11 atoms, 864 k-points): 63 s on 16 vCPUs (Intel Xeon).", "r²SCAN single point with electric field gradients on a coarser k-mesh as a check (11 atoms, 432 k-points): 45 s on 4 vCPUs (Intel Xeon).", "r²SCAN single point (11 atoms, 432 k-points): 39 s on 16 vCPUs (Intel Xeon).", "Together these used 30 vCPU-minutes."]}}